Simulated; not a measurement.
{"formula": "YCuW2O8", "space_group": "P-1", "property": "Seebeck coefficient against doping and temperature", "of": {"carriers": "holes"}, "method": {"name": "Boltzmann equation at a constant relaxation time, on HSE06's bands with spin–orbit coupling, as our own script fitted them to its levels and r²SCAN's", "program": "The DFT code and BoltzTraP2 26.3.1"}, "notes": ["BoltzTraP2 interpolated the bands from 341 k-points that symmetry leaves distinct, and misses further points near the edges by about 1 meV.", "Each mass is that of one parabolic band with as many holes and the same conductivity or Seebeck coefficient.", "The values without an axis are for grains of all orientations side by side. In so low a symmetry the axes are the conductivity's principal ones, which are found anew at each doping and temperature.", "While one sign of carrier conducts, the coefficient depends on how the relaxation time changes with energy, and not on its length. The second set of values has scattering in proportion to the density of states, which in doped crystals missed measurements by more, nearly always falling short, and sometimes had the wrong sign.", "The highest power factor is sought among the dopings of 10¹⁷ to 10²¹ per cm³ that give the coefficient the carriers' own sign, and leave the Fermi level within 0.5 eV of the gap.", "Doping only moves the Fermi level in the static crystal's bands, which is crude at 10²¹ per cm³. Phonon drag and polarons are left out, and whether the crystal can be so doped or so heated isn't calculated.", "The remaining notes are on the crystal's structure and ground state.", "A real form can lie above another if it is made at high pressure or temperature. DFT can also misrank two forms, as r²SCAN puts rutile above anatase, and hcp Co above bcc.", "r²SCAN binds monovalent Cu in oxides too weakly against divalent Cu and the metal, by about 0.1 eV for each Cu atom in our test against measurement. So it makes Cu₂O unstable against CuO and Cu, though the real one is stable.", "r²SCAN puts Cu's and Ag's filled d levels too high, so such a compound's gap is typically 0.8 to 1.5 eV too narrow, and can close."], "caution": "Some of these results are doubtful; see the notes after them.", "structure": {"cell": {"a": 4.999, "b": 6.013, "c": 6.038, "alpha": 109.62, "beta": 91.91, "gamma": 113.13}, "sites": [["Y", "1a", 0, 0, 0], ["Cu", "1f", 0.5, 0, 0.5], ["W", "2i", 0.2439, 0.4799, 0.6714], ["O", "2i", 0.007, 0.255, 0.7868], ["O", "2i", 0.0323, 0.6935, 0.6685], ["O", "2i", 0.457, 0.2958, 0.5242], ["O", "2i", 0.4906, 0.2662, 0.0717]], "relaxed_in": "r²SCAN", "starting_structure": "a calculated one from the Materials Project"}, "values": {"net_doping_per_cm3": [1e+18, 1e+19, 1e+20, 1e+21], "seebeck_coefficient_microvolt_per_K": {"300 K": [645, 447, 256, 101], "600 K": [737, 539, 342, 154], "900 K": [773, 574, 376, 179]}, "seebeck_coefficient_with_scattering_by_density_of_states_microvolt_per_K": {"300 K": [570, 372, 183, 44], "600 K": [670, 472, 276, 97], "900 K": [722, 524, 326, 135]}, "seebeck_coefficient_by_axis_microvolt_per_K": {"best conducting": {"300 K": [650, 452, 261, 106], "600 K": [741, 543, 346, 156], "900 K": [774, 576, 378, 180]}, "second": {"300 K": [648, 450, 258, 98], "600 K": [737, 539, 342, 153], "900 K": [772, 574, 376, 179]}, "third": {"300 K": [617, 419, 227, 76], "600 K": [718, 520, 324, 147], "900 K": [766, 567, 370, 178]}}, "conductivity_over_relaxation_time_1e18_per_ohm_m_s": {"300 K": [0.0086, 0.085, 0.83, 6.6], "600 K": [0.0061, 0.061, 0.6, 5.1], "900 K": [0.0045, 0.045, 0.44, 3.9]}, "conductivity_over_relaxation_time_by_axis_1e18_per_ohm_m_s": {"best conducting": {"300 K": [0.014, 0.14, 1.3, 11], "600 K": [0.01, 0.1, 1.0, 8.8], "900 K": [0.0076, 0.076, 0.75, 6.7]}, "second": {"300 K": [0.0084, 0.084, 0.82, 6.6], "600 K": [0.0061, 0.06, 0.59, 5.0], "900 K": [0.0044, 0.044, 0.44, 3.9]}, "third": {"300 K": [0.0034, 0.034, 0.32, 1.9], "600 K": [0.002, 0.02, 0.19, 1.5], "900 K": [0.0014, 0.014, 0.13, 1.1]}}, "fermi_level_below_the_valence_band_top_eV": {"300 K": [-0.13, -0.07, 0.0, 0.09], "600 K": [-0.33, -0.21, -0.09, 0.05], "900 K": [-0.55, -0.37, -0.19, 0.01]}, "conductivity_mass_in_electron_masses": {"300 K": [3.3, 3.3, 3.4, 4.3], "600 K": [4.6, 4.6, 4.7, 5.5], "900 K": [6.3, 6.3, 6.4, 7.2]}, "seebeck_mass_in_electron_masses": {"300 K": [3.2, 3.2, 3.3, 3.6], "600 K": [3.3, 3.3, 3.3, 3.2], "900 K": [2.9, 2.9, 2.9, 2.7]}, "highest_power_factor_over_relaxation_time_1e10_W_per_m_K2_s": {"300 K": 7.3, "600 K": 13, "900 K": 13}, "doping_at_that_power_factor_per_cm3": {"300 K": 5e+20, "600 K": 7e+20, "900 K": 9e+20}, "seebeck_coefficient_at_that_power_factor_microvolt_per_K": {"300 K": 141, "600 K": 178, "900 K": 192}, "gap_of_these_bands_eV": 2.35}, "ground_state": {"method": "r²SCAN", "program": "dft", "energy_above_hull_meV_per_atom": 21, "magnetic_order": "none"}, "notes_on_the_results": {"notes": ["The bands are r²SCAN's, corrected by a fit to HSE06's own levels at 49 k-points. Near the edges the fit misses a point that is left out of it by about 3 meV, on average.", "The bands have a gap of 2.35 eV, against a gap of 1.30 eV in r²SCAN with spin–orbit coupling.", "Within 0.3 eV of their top, the valence bands have maxima at the zone-boundary point k = (0.5, −0.5, 0) (one valley). Here k is in the reciprocal axes of the conventional cell. Valleys with a barrier of under 15 meV between them count as one.", "The remaining notes are on the crystal's structure and ground state.", "Another structure of this formula, a measured one (COD 2002699) in space group P2/c, lies 6 meV per atom below the crystal."], "on_the_method": {"known_error": "In our only tests with gaps over 1 eV in r²SCAN, on three oxides and TiCoSb, whose gaps reach 2.2 eV, it fell short of all 14 measured coefficients, typically by a third."}}, "run_times": {"this_property": ["r²SCAN+SOC single point with band energies, 5 runs (12 atoms, 64 k-points): from 13 s (bands at 19 k-points) to 43 s (bands at 113 k-points) on 16 vCPUs (AMD EPYC), summing to 2.2 min.", "Gaussian-process model of a hybrid's correction to the bands, 3 runs: 2 s each on 4 vCPUs (AMD EPYC), summing to 6 s.", "HSE06+SOC single point with band energies, 2 runs (12 atoms, 36 k-points, light settings): 85 s (bands at 12 k-points) and 1.9 min (bands at 18 k-points) on 16 vCPUs (AMD EPYC).", "BoltzTraP2, band interpolation and Boltzmann transport (12 atoms, 8 bands, 341 irreducible k-points): 6 s on 4 vCPUs (AMD EPYC).", "BoltzTraP2, band interpolation and search for valleys (12 atoms, 8 bands, 341 irreducible k-points): 3 s on 4 vCPUs (AMD EPYC).", "Together these used 90 vCPU-minutes."]}}